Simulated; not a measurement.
{"formula": "Cr4Al11", "space_group": "P-1", "property": "altermagnetism and spin splitting", "method": {"name": "r²SCAN", "program": "dft", "known_error": "Its classing of a given order agreed with a second analysis for all 137 antiferromagnets in our tests, so it is as sure as the calculated order and structure."}, "notes": ["These values belong to the calculated collinear order, which may well not be the real one, and another order would have others.", "The remaining notes are on the crystal's structure and ground state.", "r²SCAN puts the magnetic metals Cr, Fe and Co too low in energy beside many of their compounds, so one that has been made can seem unstable, most of all where that element is among its competing phases.", "r²SCAN can give a metal moments that are too large, or that the real one lacks, and can choose the wrong order."], "structure": {"cell": {"a": 5.105, "b": 5.2, "c": 8.914, "alpha": 72.89, "beta": 87.64, "gamma": 79.23}, "sites": [["Cr", "2i", 0.3485, 0.8653, 0.6035], ["Cr", "2i", 0.344, 0.6028, 0.134], ["Al", "1a", 0, 0, 0], ["Al", "2i", 0.0785, 0.8466, 0.3246], ["Al", "2i", 0.1505, 0.553, 0.8758], ["Al", "2i", 0.1386, 0.3054, 0.3802], ["Al", "2i", 0.3965, 0.3511, 0.6301], ["Al", "2i", 0.4643, 0.1044, 0.1239]], "relaxed_in": "r²SCAN", "starting_structure": "a calculated one from the Materials Cloud three-dimensional crystals database, as copied in the data set Massive Atomic Diversity"}, "values": {"is_altermagnet": false, "largest_spin_moment_within_a_sphere_μB": 2.54}, "ground_state": {"method": "r²SCAN", "program": "dft", "energy_above_hull_meV_per_atom": 78, "magnetic_order": "antiferromagnetic"}, "notes_on_the_results": {"notes": ["In the calculated order, spins are opposed in all of the Cr1–Cr1 pairs at 2.61 Å and in none of the Cr1–Cr2 pairs at 3.06 Å. An element's sites are numbered as they come in the structure. The real crystal's pattern can be another.", "It isn't an altermagnet, since a translation takes one spin's atoms to the other's, which makes the two spins' bands the same at every k-point. None of the orders that were searched is one."]}}